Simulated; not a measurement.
{"formula": "La4PtAg3", "space_group": "P4/mmm", "property": "relaxed structure and formation energy", "method": {"name": "r²SCAN", "program": "dft", "known_error": "On alloys and other crystals with few anions or none in our tests, it missed measured formation enthalpies by 0.05 eV per atom and volumes by 1.5% on average. Its competing phases and elements may have used any of our builds. Put on one zero, their energies agreed within 0.13 meV per atom in nine of ten, but about one magnetic run in fifty ended in another state."}, "notes": ["A learned potential took the relaxation's first steps, and DFT finished it. No distortion of lower symmetry was looked for, except any that an order of spins or orbitals brings, so the crystal may be unstable against one.", "The values with spin–orbit coupling rest on a further run, with no atom moved. All the others leave it out.", "The hull is built from a list of measured and predicted phases of these elements, in the same method. Most of those were relaxed by a learned potential and then loosely by DFT, which in a few left the potential's cell as it was.", "In our tests the cohesive energies of 22 transition metals missed by 0.4 eV per atom on average, and a compound carries its elements' errors in proportion.", "The states at the Fermi level are averaged over about 0.1 eV.", "A label such as La1 counts that element's sites, in the structure's order.", "The formation energy is relative to double hcp La, fcc Pt and fcc Ag.", "Our list of phases has no other structure of this formula, so none was compared."], "values": {"formation_energy_eV_per_atom": -0.486, "energy_above_hull_meV_per_atom": 44, "cohesive_energy_eV_per_atom": 4.24, "band_gap_eV": 0.0, "states_at_fermi_level_per_eV_per_atom": 0.86, "unenhanced_sommerfeld_coefficient_mJ_per_K2_per_mol_of_atoms": 2.04, "density_g_per_cm3": 8.3, "volume_Å3_per_atom": 26.87, "magnetic_order": "none", "formation_energy_with_spin_orbit_eV_per_atom": -0.478, "band_gap_with_spin_orbit_eV": 0.0, "states_at_fermi_level_with_spin_orbit_per_eV_per_atom": 0.84, "dimensions_of_bonding": 3, "is_polar": false, "nearest_neighbours_Å": {"La–Pt": 3.16, "La–Ag": 3.26}, "neighbours": {"La1": "4 Pt at 3.16 Å, 4 Ag at 3.36 Å and 6 La (1 at 3.43, 4 at 3.75 and 1 at 3.96 Å)", "La2": "8 Ag (4 at 3.26 and 4 at 3.30 Å) and 6 La (4 at 3.75, 1 at 3.92 and 1 at 3.96 Å)", "Pt": "8 La at 3.16 Å [cube]", "Ag1": "8 La at 3.30 Å and 6 Ag (4 at 3.75 and 2 at 3.86 Å)", "Ag2": "8 La (4 at 3.26 and 4 at 3.36 Å) and 5 Ag (4 at 3.75 and 1 at 3.86 Å)"}, "shortest_distances_of_other_pairs_Å": {"Pt–Pt": 3.75, "Pt–Ag": 3.78}, "lowest_mixture_of_other_formulas": [{"formula": "La2PtAg", "space_group": "P2_1/m", "share_of_atoms": 0.5, "formation_energy_eV_per_atom": -0.792, "structure_is_by_analogy": true}, {"formula": "LaAg", "space_group": "Pnma", "share_of_atoms": 0.5, "formation_energy_eV_per_atom": -0.268, "structure_is_by_analogy": true}], "energy_above_that_mixture_meV_per_atom": 44}, "structure": {"cell": {"a": 3.752, "c": 15.271}, "sites": [["La", "2g", 0, 0, 0.1123], ["La", "2g", 0, 0, 0.3717], ["Pt", "1c", 0.5, 0.5, 0], ["Ag", "1d", 0.5, 0.5, 0.5], ["Ag", "2h", 0.5, 0.5, 0.2473]], "relaxed_in": "r²SCAN", "before_relaxation": {"source": "a calculated one from the Alexandria database", "space_group": "P4/mmm", "cell": {"a": 3.771, "c": 15.217}, "sites": [["La", "2g", 0, 0, 0.112], ["La", "2g", 0, 0, 0.3715], ["Pt", "1c", 0.5, 0.5, 0], ["Ag", "1d", 0.5, 0.5, 0.5], ["Ag", "2h", 0.5, 0.5, 0.2464]]}}, "notes_on_the_results": {"notes": ["No lower state came from starting with parallel or opposed spins."]}, "run_times": {"relaxation_and_ground_state": ["The learned potential PET-MAD, first guess at the structure, which DFT may not use (8 atoms): 11 s on 4 vCPUs (AMD EPYC).", "r²SCAN single point, 12 runs: from 10 s (8 atoms, 196 k-points, light settings) to 50 s (16 atoms, 98 k-points, spin-polarised, light settings) on 4 vCPUs (AMD EPYC), summing to 4.5 min.", "r²SCAN single point (16 atoms, 128 k-points, spin-polarised, light settings): 20 s on 16 vCPUs (AMD EPYC).", "r²SCAN relaxation (8 atoms, 196 k-points, 4 steps): 23 s on 4 vCPUs (AMD EPYC).", "r²SCAN single point with band energies (8 atoms, 256 k-points, bands at 123 k-points): 10 s on 16 vCPUs (AMD EPYC).", "r²SCAN single point with density of states (8 atoms, 98 k-points, 784-point k-mesh for the density of states): 26 s on 4 vCPUs (AMD EPYC).", "r²SCAN+SOC single point with density of states (8 atoms, 98 k-points, 784-point k-mesh for the density of states): 28 s on 16 vCPUs (AMD EPYC).", "Together these used 38 vCPU-minutes."]}}